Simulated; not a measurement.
{"series": "W adatoms on monolayer MoS₂, under strain", "what_changes": "the biaxial strain", "about": "These values are gathered from the members' own records, and the series may have further members that aren't given here. A pair of members is compared in the methods that have both. The methods disagree on it if two put it in opposite orders, each by more than any stated margin, and it's otherwise too close to tell if one is within that margin. Signs are counted likewise. A percentage is null where the mean size is within the margin. Agreement between methods doesn't show that they're right.", "quantities": [{"quantity": "adsorption energy, in eV", "methods_and_checks": ["Plane-wave PAW in the DFT code. Sites and paths were searched on a learned potential that was corrected to each member's first method, and were converged in every semilocal one, while any hybrid's values are single points. An adsorption energy is from the clean slab and the free atom, and is negative where the atom binds. Against 26 measured adsorption energies of metal atoms, nearly all on metals, r²SCAN+rVV10's median error is 26% (0.53 eV; always guessing the measured median gives 15%), and it binds too strongly in 21. That misses our mark of 10%."], "members": [{"member": "no strain", "note": "Its own record lists a doubt, and the adatom is only metastable on the surface. A rearranged structure has an adsorption energy of -4.42 eV in r²SCAN+rVV10.", "r²SCAN+rVV10": -1.88, "HSE06+D3(BJ)": -2.098}, {"member": "1.5% of biaxial tension", "note": "Its own record lists a doubt, and the adatom is only metastable on the surface. A rearranged structure has an adsorption energy of -4.37 eV in r²SCAN+rVV10.", "r²SCAN+rVV10": -2.09, "PBEsol": -2.705, "HSE06+D3(BJ)": -2.324}, {"member": "3% of biaxial tension", "note": "Its own record lists a doubt, and the adatom is only metastable on the surface. A rearranged structure has an adsorption energy of -4.36 eV in r²SCAN+rVV10.", "r²SCAN+rVV10": -3.233, "rev-vdW-DF2": -3.789, "PBEsol": -4.079, "HSE06+D3(BJ)": -3.489}]}]}